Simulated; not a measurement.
{"formula": "C16H18", "space_group": "P2_1/c", "property": "spin–orbit splittings at the band edges", "method": {"name": "r²SCAN with spin–orbit coupling", "program": "dft", "known_error": "In our tests on 11 semiconductors with no atom heavier than tellurium, r²SCAN's split-off energies were typically 5% under the measured ones (in Carrier and Wei, arXiv:cond-mat/0403409), while its gaps are usually too narrow, and its spin splittings have had only one test against measurement (Sakano et al., arXiv:1205.3005)."}, "notes": ["The bands, and so the gap, were made self-consistent with spin–orbit coupling, with no atom moved.", "The crystal has an inversion, which with time reversal keeps every level twofold, so no band's spins are split.", "Coordinates of k are in the reciprocal axes of the conventional cell.", "The remaining notes are on the crystal's structure and ground state.", "In a crystal of molecules, the gap in r²SCAN+rVV10 was typically 35 to 45% narrower than by G₀W₀ in our tests."], "structure": {"cell": {"a": 5.556, "b": 8.461, "c": 12.261, "beta": 92.48}, "sites": [["C", "4e", 0.0227, 0.1368, 0.1281], ["C", "4e", 0.0709, 0.5053, 0.4485], ["C", "4e", 0.0936, 0.5801, 0.1788], ["C", "4e", 0.1352, 0.6614, 0.277], ["C", "4e", 0.248, 0.5972, 0.0932], ["C", "4e", 0.3351, 0.7612, 0.2864], ["C", "4e", 0.4451, 0.6984, 0.1035], ["C", "4e", 0.4875, 0.7191, 0.7005], ["H", "4e", 0.0328, 0.2468, 0.0813], ["H", "4e", 0.061, 0.0021, 0.3293], ["H", "4e", 0.0598, 0.1079, 0.9051], ["H", "4e", 0.2061, 0.1076, 0.1575], ["H", "4e", 0.2137, 0.5314, 0.018], ["H", "4e", 0.2618, 0.5262, 0.4705], ["H", "4e", 0.3726, 0.6752, 0.8621], ["H", "4e", 0.3603, 0.1395, 0.7899], ["H", "4e", 0.4353, 0.214, 0.4633]], "relaxed_in": "r²SCAN+rVV10", "starting_structure": "a measured one from the Crystallography Open Database"}, "values": {"r²SCAN_gap_without_the_coupling_eV": 4.36, "r²SCAN_gap_with_the_coupling_eV": 4.36, "valence_top_at": "zone-boundary point k = (0.5, 0, 0)", "conduction_bottom_at": "zone-boundary point k = (0.5, 0, 0)", "valence_spin_splitting_meV": 0, "valence_spin_splitting_coefficient_α_eV_Å": 0, "conduction_spin_splitting_meV": 0, "conduction_spin_splitting_coefficient_α_eV_Å": 0}, "ground_state": {"method": "r²SCAN+rVV10", "program": "dft", "energy_above_hull_meV_per_atom": 107, "magnetic_order": "none"}, "notes_on_the_results": {"notes": ["Without the coupling, neither edge is a threefold level that lies clear of the other bands, so no split-off energy is given.", "The remaining notes are on the crystal's structure and ground state.", "Its volume ends 10% smaller than in the measured structure from which it began. The calculation leaves out thermal and zero-point expansion."]}, "run_times": {"this_property": ["r²SCAN single point, 2 runs (68 atoms): 8 s (16 k-points) and 19 s (72 k-points) on 16 vCPUs (Intel Xeon).", "r²SCAN single point with band energies, 3 runs (68 atoms, 16 k-points): from 11 s (bands at 16 k-points) to 24 s (bands at 54 k-points) on 16 vCPUs (Intel Xeon), summing to 52 s.", "r²SCAN+SOC single point with band energies (68 atoms, 16 k-points, with a search for the band edges over many further k-points): 33 s on 16 vCPUs (Intel Xeon).", "Together these used 30 vCPU-minutes."]}}